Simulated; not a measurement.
{"material": "amorphous SiO₂/largely crystalline HfO₂ with an oxide layer of 75% Yb and 25% Ta", "family": "dipole layers between amorphous silica and largely crystalline hafnia", "design": {"dopant": "Yb", "codopant": "Ta", "share": 25}, "added_cations_1e14_per_cm2": {"Ta": 1.81, "Yb": 5.44}, "method": "Learned potentials made this structure. NEP89 quenched the two films, and PET-MAD relaxed them, and then, with every mass set to 25 u, melted the middle of the stack at 5000 K, held it at 3200 K for 4.5 ps, cooled it to 1400 K in 9 ps and then to 100 K, and relaxed it. r²SCAN in VASP at 420 eV (PAW, Γ point, dipole correction) then relaxed it for up to 12 steps, towards 0.12 eV/Å. Atoms tagged 0 stayed where the potentials put them, and those tagged 2 moved as one body. A threshold shift is the vacuum step of a blank, which is the same stack with a layer of HfO₂, less this stack's. The learned potential is poor for open 4f shells, so it melted Lu in place of Yb, and only the DFT relaxation tells the two apart. There Yb is trivalent, with its 4f electrons held in the core, so their levels are left out of the gap. Our DFT code has no PAW file of Eu, Gd or Yb with 4f in the core, so VASP calculated these cells. The undoped ones are our DFT code's.", "check_against_measurements": "This method missed its check: for six elements, differences between mean shifts were 0.32 V off, where 0.25 was allowed and predicting no change gives 0.44. That supports a large change's direction, and not its size. The other quantities are unchecked. No measured shift was compared for Yb.", "limits": "There is no silicon channel, gate metal or fixed charge, and the layer was put at the interface by hand. The potentials have no explicit long-range electrostatics. PET-MAD's energies favour large dipoles more than r²SCAN's do, so it probably exaggerates differences between layers. The slab's free faces can set its gap. The melt's height is fixed by an assumed volume for each oxide, which the added thickness mostly repeats.", "note": "This is one small glass. Its step scatters from glass to glass by 0.6 to 1.2 V, depending on the layer, so only the mean of many is a prediction. A state's shares are of its weight inside VASP's PAW spheres, and another division would give other shares.", "zero_of_the_shifts": "The blank only adds HfO₂ to HfO₂, which should shift nothing, yet its vacuum step lies 0.26 ± 0.05 V from that of the stack with no layer, for an unknown cause. So the zero of these shifts is unsure by about that much, and those from the blank were mostly more negative than the measured ones.", "threshold_shift_of_all_cells_V": {"mean": 0.003, "standard_error": 0.075, "cells": 128, "mean_from_the_stack_with_no_layer": 0.268}, "r2SCAN": {"vacuum_step_hafnia_less_silica_eV": -1.874, "slab_gap_eV": 4.256, "highest_filled_state_shares": {"Si": 0.0, "O": 0.94, "Hf": 0.04, "Yb": 0.02, "Ta": 0.0}, "lowest_empty_state_shares": {"Si": 0.0, "O": 0.11, "Hf": 0.13, "Yb": 0.04, "Ta": 0.72}, "threshold_shift_V": -0.058, "largest_force_left_eV_per_angstrom": 0.428, "dopants": {"Ta": {"effective_coordination_number": 5.47, "oxygen_bond_angstrom": 2.001, "share_of_its_oxygens_on_Si": 0.0, "share_of_its_oxygens_on_Hf": 0.83}, "Yb": {"effective_coordination_number": 4.96, "oxygen_bond_angstrom": 2.183, "share_of_its_oxygens_on_Si": 0.43, "share_of_its_oxygens_on_Hf": 0.57}}, "Si_O_Si_bridges": 42, "oxygens_on_one_Si": 12, "O_O_bonds": 0}, "structure_from_the_learned_potentials": {"cell_angstrom": [10.5, 10.5, 29.0], "elements": "Si O O O O Si Si O O O Si O Si O O Si Si O Si Si O O O O O O O Si O O Si O O O O O O O Si O Si Si O O Si O Si O O O O Si O O O O Si O O O Si O O Si O O Si O O Si Si Si O Hf Hf O O O O O O O O Hf O Hf O O O O O Hf O Hf O Hf O O O O O Hf Hf O O Hf Hf O O O O O Hf Hf O O O O Hf Hf O O O O Hf Hf O O O O Hf Hf O O Hf Hf O Hf Hf O O O Hf O Yb Yb O O O Yb O O O O Ta Ta O Yb O O O Yb O O Yb O", "tags": "0000010110110111001010101011001011000011011001010110110111100001101001002212221211111122212121211221211122121112221111221221121112222221122122111111111111111111111111", "positions_angstrom": [[2.89, 8.423, 5.687], [7.888, 6.806, 6.035], [8.286, 2.009, 7.014], [9.665, 8.575, 5.539], [4.387, 8.602, 5.112], [5.348, 3.901, 14.008], [6.776, 9.222, 8.569], [3.135, 1.446, 9.819], [7.998, 5.61, 10.75], [8.072, 8.752, 7.705], [4.275, 1.225, 10.996], [3.169, 3.968, 10.511], [1.938, 3.24, 6.754], [6.988, 0.435, 9.054], [1.686, 6.023, 19.671], [9.063, 4.987, 9.717], [1.843, 8.073, 8.228], [3.144, 2.26, 6.275], [6.24, 1.38, 14.991], [1.388, 6.0, 6.229], [4.96, 10.243, 11.06], [4.971, 0.527, 5.522], [0.426, 9.755, 12.017], [1.742, 9.541, 5.33], [5.557, 2.173, 10.524], [8.966, 5.626, 8.224], [5.452, 8.003, 12.279], [0.384, 5.513, 11.914], [0.643, 9.047, 7.687], [0.4, 2.81, 6.45], [9.949, 2.041, 9.97], [2.182, 4.626, 5.991], [2.738, 8.802, 12.196], [0.067, 5.28, 10.344], [7.006, 9.18, 5.277], [5.868, 2.868, 5.966], [1.496, 6.551, 7.76], [10.315, 5.756, 5.932], [1.292, 8.472, 11.432], [6.539, 8.472, 9.956], [8.16, 8.385, 6.11], [6.148, 9.203, 11.389], [5.912, 10.258, 15.095], [10.125, 0.452, 6.059], [8.85, 5.644, 6.6], [0.905, 2.498, 10.568], [0.329, 9.528, 6.149], [1.731, 8.288, 9.854], [4.987, 1.571, 8.026], [9.045, 3.344, 9.598], [0.543, 7.154, 12.026], [9.874, 1.693, 7.031], [9.212, 1.241, 11.165], [3.641, 7.195, 14.018], [2.157, 7.042, 5.252], [7.728, 1.521, 14.269], [3.865, 7.61, 12.524], [4.38, 4.359, 12.801], [7.449, 9.687, 12.207], [5.635, 9.435, 7.442], [4.702, 1.822, 6.433], [6.578, 3.609, 8.328], [3.113, 8.473, 7.304], [3.228, 4.872, 11.825], [3.435, 1.423, 12.348], [1.97, 3.516, 8.339], [2.287, 2.837, 9.772], [10.328, 1.296, 8.516], [8.047, 4.34, 6.136], [6.187, 1.935, 9.034], [7.188, 3.207, 6.858], [5.518, 9.542, 5.828], [3.549, 2.119, 22.06], [0.048, 0.649, 23.454], [9.048, 0.268, 12.918], [7.044, 2.118, 22.065], [5.293, 4.606, 23.83], [5.299, 7.047, 23.881], [5.284, 8.813, 20.196], [5.3, 9.856, 23.827], [4.96, 4.653, 15.352], [8.531, 5.75, 14.922], [3.572, 0.94, 17.95], [3.581, 10.14, 19.731], [0.208, 3.511, 18.454], [10.358, 5.01, 19.797], [0.045, 4.646, 21.873], [0.043, 7.37, 22.068], [0.054, 9.898, 21.869], [8.814, 8.855, 20.237], [1.801, 9.853, 23.824], [0.182, 10.313, 16.187], [3.546, 4.647, 21.875], [3.601, 4.921, 19.748], [0.046, 2.121, 22.067], [7.104, 4.752, 19.755], [1.714, 8.669, 20.158], [3.546, 7.368, 22.071], [8.794, 4.606, 23.829], [8.922, 3.787, 16.522], [7.051, 7.366, 22.062], [1.9, 2.324, 18.576], [7.603, 9.534, 16.161], [10.331, 6.19, 17.857], [1.8, 1.794, 23.877], [3.549, 0.648, 23.452], [5.229, 2.319, 18.35], [8.792, 7.05, 23.888], [0.542, 1.418, 17.288], [7.123, 3.087, 18.459], [8.67, 5.962, 19.99], [3.552, 9.892, 21.87], [7.047, 5.9, 23.457], [8.795, 3.236, 22.356], [5.196, 3.458, 20.17], [0.46, 9.115, 17.861], [1.91, 7.245, 16.442], [8.909, 0.771, 19.463], [7.045, 0.651, 23.456], [8.796, 8.486, 22.353], [1.72, 0.736, 19.815], [1.794, 4.602, 23.829], [8.8, 9.859, 23.821], [7.106, 5.813, 17.825], [9.038, 2.395, 18.095], [1.796, 8.484, 22.353], [6.789, 9.366, 18.023], [8.733, 0.533, 16.843], [3.571, 6.355, 18.169], [5.294, 1.799, 23.883], [5.296, 3.238, 22.355], [5.299, 8.484, 22.354], [1.79, 7.045, 23.883], [7.047, 9.896, 21.872], [0.042, 5.898, 23.459], [7.19, 10.135, 19.814], [1.992, 3.476, 20.261], [1.797, 3.236, 22.353], [3.544, 5.898, 23.46], [8.876, 3.438, 20.182], [8.794, 1.799, 23.882], [7.048, 4.644, 21.874], [0.022, 9.922, 19.762], [5.407, 5.926, 19.916], [7.778, 5.928, 12.769], [3.932, 9.801, 16.307], [3.542, 6.423, 11.452], [3.546, 3.546, 18.159], [5.445, 0.796, 19.672], [5.534, 7.485, 18.444], [10.453, 1.507, 13.836], [6.91, 4.187, 13.525], [8.43, 7.804, 16.542], [3.307, 8.872, 18.196], [8.707, 5.962, 16.791], [1.787, 7.424, 18.249], [6.012, 1.76, 16.552], [1.8, 0.524, 13.202], [5.057, 7.979, 16.384], [9.276, 9.654, 14.745], [9.68, 4.909, 12.834], [3.838, 6.339, 15.865], [5.211, 2.276, 14.149], [2.037, 10.274, 15.242], [8.916, 3.464, 14.428], [1.741, 4.833, 12.49]]}, "structure_after_r2SCAN": {"cell_angstrom": [10.5, 10.5, 29.0], "elements": "Si O O O O Si Si O O O Si O Si O O Si Si O Si Si O O O O O O O Si O O Si O O O O O O O Si O Si Si O O Si O Si O O O O Si O O O O Si O O O Si O O Si O O Si O O Si Si Si O Hf Hf O O O O O O O O Hf O Hf O O O O O Hf O Hf O Hf O O O O O Hf Hf O O Hf Hf O O O O O Hf Hf O O O O Hf Hf O O O O Hf Hf O O O O Hf Hf O O Hf Hf O Hf Hf O O O Hf O Yb Yb O O O Yb O O O O Ta Ta O Yb O O O Yb O O Yb O", "tags": "0000010110110111001010101011001011000011011001010110110111100001101001002212221211111122212121211221211122121112221111221221121112222221122122111111111111111111111111", "positions_angstrom": [[2.89, 8.423, 5.687], [7.888, 6.806, 6.035], [8.286, 2.009, 7.014], [9.665, 8.575, 5.539], [4.387, 8.602, 5.112], [5.744, 3.867, 13.626], [6.776, 9.222, 8.569], [3.223, 1.392, 9.828], [8.333, 5.751, 10.789], [8.072, 8.752, 7.705], [4.403, 1.29, 10.998], [3.407, 3.932, 10.316], [1.938, 3.24, 6.754], [7.002, 0.427, 9.045], [2.277, 6.002, 19.39], [9.269, 5.036, 9.7], [1.843, 8.073, 8.228], [3.144, 2.26, 6.275], [6.54, 1.354, 14.594], [1.388, 6.0, 6.229], [5.096, 10.32, 11.155], [4.971, 0.527, 5.522], [0.501, 9.676, 11.898], [1.742, 9.541, 5.33], [5.66, 2.221, 10.495], [8.966, 5.626, 8.224], [5.524, 8.067, 12.294], [0.69, 5.41, 11.811], [0.643, 9.047, 7.687], [0.4, 2.81, 6.45], [10.062, 2.084, 9.953], [2.182, 4.626, 5.991], [2.839, 8.761, 12.104], [0.328, 5.254, 10.236], [7.006, 9.18, 5.277], [5.868, 2.868, 5.966], [1.496, 6.551, 7.76], [10.315, 5.756, 5.932], [1.372, 8.391, 11.394], [6.518, 8.458, 9.937], [8.16, 8.385, 6.11], [6.24, 9.207, 11.373], [6.164, 10.269, 14.809], [10.125, 0.452, 6.059], [8.85, 5.644, 6.6], [1.036, 2.495, 10.561], [0.329, 9.528, 6.149], [1.768, 8.244, 9.832], [4.987, 1.571, 8.026], [9.167, 3.398, 9.618], [0.683, 7.057, 12.025], [9.874, 1.693, 7.031], [9.36, 1.271, 11.15], [3.702, 6.9, 13.711], [2.157, 7.042, 5.252], [8.054, 1.436, 13.931], [3.981, 7.552, 12.327], [4.871, 4.464, 12.401], [7.631, 9.567, 12.104], [5.635, 9.435, 7.442], [4.702, 1.822, 6.433], [6.578, 3.609, 8.328], [3.113, 8.473, 7.304], [3.573, 4.902, 11.569], [3.553, 1.594, 12.318], [1.97, 3.516, 8.339], [2.411, 2.81, 9.728], [10.328, 1.296, 8.516], [8.047, 4.34, 6.136], [6.223, 1.941, 8.998], [7.188, 3.207, 6.858], [5.518, 9.542, 5.828], [4.079, 2.099, 21.574], [0.578, 0.628, 22.967], [9.208, 0.145, 12.751], [7.574, 2.098, 21.578], [5.823, 4.586, 23.344], [5.829, 7.027, 23.394], [5.857, 8.811, 19.814], [5.83, 9.835, 23.34], [5.245, 4.482, 14.994], [9.021, 5.86, 14.841], [4.046, 0.916, 17.51], [4.224, 10.198, 19.308], [0.8, 3.526, 17.944], [11.04, 4.932, 19.3], [0.575, 4.626, 21.386], [0.573, 7.35, 21.581], [0.584, 9.877, 21.382], [9.332, 8.829, 19.757], [2.331, 9.832, 23.338], [0.418, 10.364, 15.75], [4.076, 4.627, 21.388], [4.1, 4.891, 19.296], [0.576, 2.101, 21.58], [7.532, 4.672, 19.229], [2.114, 8.572, 19.652], [4.077, 7.347, 21.584], [9.324, 4.586, 23.342], [9.371, 3.776, 16.281], [7.581, 7.346, 21.575], [2.404, 2.235, 18.149], [7.859, 9.447, 15.839], [11.175, 6.311, 17.414], [2.33, 1.774, 23.39], [4.079, 0.628, 22.965], [5.678, 2.294, 17.866], [9.322, 7.03, 23.401], [0.86, 1.275, 17.113], [7.595, 2.968, 18.113], [9.254, 5.805, 18.887], [4.082, 9.872, 21.383], [7.577, 5.88, 22.971], [9.325, 3.216, 21.869], [5.694, 3.442, 19.702], [0.92, 9.118, 17.425], [2.736, 7.692, 16.083], [9.398, 0.764, 19.108], [7.575, 0.63, 22.969], [9.326, 8.466, 21.866], [2.286, 0.678, 19.419], [2.324, 4.582, 23.342], [9.33, 9.839, 23.334], [7.357, 5.704, 17.34], [9.548, 2.394, 17.784], [2.326, 8.463, 21.866], [7.105, 9.376, 17.661], [9.008, 0.488, 16.472], [4.002, 6.274, 17.728], [5.824, 1.779, 23.396], [5.826, 3.218, 21.869], [5.829, 8.464, 21.867], [2.32, 7.025, 23.396], [7.577, 9.876, 21.386], [0.572, 5.878, 22.972], [7.718, 10.118, 19.377], [2.454, 3.436, 19.799], [2.327, 3.216, 21.866], [4.074, 5.878, 22.974], [9.442, 3.439, 19.73], [9.324, 1.779, 23.396], [7.578, 4.624, 21.387], [0.532, 9.955, 19.262], [5.89, 5.899, 19.495], [8.259, 6.016, 12.804], [4.134, 9.494, 15.915], [3.76, 6.466, 11.129], [4.007, 3.507, 17.735], [5.964, 0.807, 19.233], [5.942, 7.482, 18.042], [10.689, 1.249, 13.925], [7.342, 4.23, 13.388], [8.856, 7.847, 16.564], [4.015, 8.81, 17.939], [9.166, 6.037, 16.709], [2.228, 7.451, 17.892], [6.432, 1.952, 16.075], [1.986, 0.475, 12.968], [5.653, 7.862, 15.886], [9.456, 9.418, 14.468], [10.039, 4.735, 12.743], [4.341, 6.246, 15.54], [5.638, 2.24, 13.614], [2.302, 10.283, 14.928], [9.228, 3.359, 14.256], [2.112, 4.819, 12.308]]}, "run_times": ["melt and quench of 2 cells with the learned potential PET-MAD, 64 runs (166 atoms): 2,061 to 5,567 s each on 4 vCPUs (AMD EPYC, Intel Xeon).", "r²SCAN relaxation in VASP, 128 runs (166 atoms): 935 to 7,889 s each on 16 vCPUs (AMD EPYC, Intel Xeon).", "HSE06 single point in VASP, 4 runs (166 atoms): 1,552 to 1,945 s each on 16 vCPUs (AMD EPYC)."]}